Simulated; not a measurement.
{"what": "Modifying a surface, as before an etch: added H, on bare Ru(10-10)", "coverage": "8 H atoms in the cell, which is 8.7 per nm², or 1 for each (1×1) cell of the unreconstructed face", "series": "The coverage changes, through 1, 2, 4, 6, 8, 12, 16 and 24 in the cell.", "method": "Plane-wave PAW DFT in our DFT code, with a smooth cutoff centred on 570 eV, a shifted 3×4 mesh, a dipole correction, and Gaussian smearing of 0.2 eV, extrapolated to zero. Slabs and gases were relaxed in r²SCAN+rVV10. RPBE and rev-vdW-DF2 are single points on the r²SCAN+rVV10 structures and lattice, and of those only rev-vdW-DF2 has dispersion. The cell keeps the untreated lattice, so a modified layer can be strained. Energies have no zero-point, thermal or spin–orbit terms, and none is a barrier. Each slab's energy had a search for lower electronic states, spin-polarised ones included. Each gas is the lowest of a few shapes, in each functional's own lowest spin, which needn't be the measured ground state.", "starting_surface": "Ru₆₄, over 91.7 Å². The slab was cut from the bulk crystal, with 8 atomic layers. The lowest 2 are held at the bulk's places.", "search": "Basin hopping with short anneals, on the learned potentials PET-MAD-XS and PET-MAD-S (1.6), which have no spin, tried 13,048 structures, with the added atoms on the surface, in its bonds and beneath it. The lowest structures with other added elements were also tried here, first on a learned potential. The surface's own atoms could move, but none was added or lost. A structure didn't count if a molecule had come off (but for a hydride that hydrogen bonds hold), if two like added atoms had bonded, if one lay among the held atoms, or if it stood over 6 Å above the starting top. DFT calculated 16 of them and relaxed 4, with PET-MAD-S choosing the optimiser's steps. The lowest in this cell needn't be the real surface's form, nor one that it can reach.", "known_errors": "This kind's check against measurements passed for structures, and missed for energies and levels. In r²SCAN+rVV10, 25 bond lengths of adatoms on metals, Si and Ge were off by a mean 1.3% (0.03 Å), and the commonest site was right in all 30 layers, though for I on Ni(100) the lowest structure was a rebuilt one, and not the measured overlayer. It overbound H, O, Cl and I on metals by a mean 12% of the bond to the free atom (0.41 eV in 14 cases, against a mark of 8%), and by 28% in the four with a halogen. On those 14, rev-vdW-DF2 erred by 12% and RPBE by 5%. They take the lowest calculated coverage, which can be below the measured one. In r²SCAN+rVV10, eight changes of a work function, ionisation energy or electron affinity were off by a mean 38% (0.51 eV, against a mark of 25%), and 11 of 12 measured signs were right. The largest error was 87% (2.6 eV), for O on diamond, where the search found a rebuilt layer that the real surface needn't have. Against nine measured enthalpies of reactions among main-group gases, the bare electronic energies were off by a mean 2% (0.16 eV) in r²SCAN+rVV10, 8% in RPBE, 5% in rev-vdW-DF2 and 2% in HSE06. Against four of tungsten's fluorides, which also lack spin–orbit coupling, r²SCAN+rVV10 overbound by a mean 7% (0.9 eV). Removal energies haven't been checked against measurements, and aren't etch rates. They can jump by several eV between coverages, with how well the hole heals. Of about 1,600 whose remaining atoms another calculation also reached, a fifth were over 10% lower with the rest in its lowest known form. RPBE's removal energies can be far below the others'. In one test each on Si, TiN and HfO₂, relaxing the slabs in RPBE at its own volume raised them by 1, 5 and 19% (up to 0.65 eV), which closed under a fifth of that difference. A second search, twice as hard and from another seed, ended over 0.05 eV a cell above or below the first in 3 of 78 plain overlayers, and in 33 of 76 rebuilt layers. Those 33 differed by a median 3% of the mean reaction energy (0.04 eV), and four by over 10%. On the same structures and one k-point, VASP differed from our DFT code by a mean 0.7% in both 173 reaction energies (0.01 eV) and 100 removal energies (0.03 eV).", "doubts": ["Some of these results are doubtful; see the notes after them."], "lowest_structure_in_r²SCAN+rVV10": "The added atoms lie on the surface, and break none of its back bonds.", "reaction_energies_eV (negative is downhill)": [{"reaction": "1/2 H₂(g) → H(surface)", "mean_from_the_starting_surface": {"r²SCAN+rVV10": -0.65, "RPBE": -0.45, "rev-vdW-DF2": -0.58}, "methods_on_its_sign": "they agree", "mean_from_6_to_8_in_the_cell": {"r²SCAN+rVV10": -0.67, "RPBE": -0.46, "rev-vdW-DF2": -0.6}}, {"reaction": "H(g) → H(surface)", "mean_from_the_starting_surface": {"r²SCAN+rVV10": -2.99, "RPBE": -2.73, "rev-vdW-DF2": -3.01}, "methods_on_its_sign": "they agree"}], "taking_off_an_atom": {"about": "The energy to take one atom of the surface into the gas, alone or with ligands from within 5 Å. PET-MAD-S ranked up to 12 unlike atoms that have enough within that reach, mostly with only their own and the nearest others, and DFT relaxed what the easiest of those left behind. That had no further search, so each value is an upper bound on its reaction's energy in this cell. A lone atom was taken from a modified site. Bonds and moves are net changes, since a like atom can drop into the hole. Only these products were tried.", "from_this_surface": [{"leaves_as": "Ru(g)", "its_unpaired_electrons_in_r²SCAN+rVV10": 4, "energy_eV": {"r²SCAN+rVV10": 8.06, "RPBE": 7.15, "rev-vdW-DF2": 8.4}, "methods_on_the_sign": "they agree", "bonds_cut": {"Ru–Ru": 8, "Ru–H": 2}, "net_bonds_gained_by_the_rest": {"Ru–H": 2}, "atoms_tried": 1, "largest_move_of_the_rest_Å": 1.19, "doubts": ["Some of these results are doubtful; see the notes after them."], "notes_on_the_results": {"doubts": ["It's magnetic in r²SCAN+rVV10 (10.7 μB over all atoms) but hardly or not at all in RPBE, so that may be r²SCAN's known excess of magnetism.", "In r²SCAN+rVV10 the program warned of: unconfirmed state.", "In RPBE the program warned of: unconfirmed state.", "In rev-vdW-DF2 the program warned of: unconfirmed state."]}}], "from_the_starting_surface": [{"leaves_as": "Ru(g)", "its_unpaired_electrons_in_r²SCAN+rVV10": 4, "energy_eV": {"r²SCAN+rVV10": 7.91, "RPBE": 6.92, "rev-vdW-DF2": 8.22}, "methods_on_the_sign": "they agree", "bonds_cut": {"Ru–Ru": 8}, "atoms_tried": 3, "largest_move_of_the_rest_Å": 0.07, "doubts": ["Some of these results are doubtful; see the notes after them."], "notes_on_the_results": {"doubts": ["It's magnetic in r²SCAN+rVV10 (13.0 μB over all atoms) but hardly or not at all in RPBE, so that may be r²SCAN's known excess of magnetism.", "In r²SCAN+rVV10 the program warned of: unconfirmed state.", "In RPBE the program warned of: unconfirmed state.", "In rev-vdW-DF2 the program warned of: unconfirmed state."]}}]}, "the_modified_layer": {"about": "All in r²SCAN+rVV10, as means over each group. For the surface's own atoms, two numbers are the values before and after the modification. Bonds are judged by distance. A back bond joins two of the starting surface's atoms, other than H and terminal groups, and counts as broken once it's 25% longer or another atom has gone into it. ICOHP (more negative for a stronger covalent bond, and not a bond energy) and the bond order ICOBI come from our DFT code's own, still provisional projection, and compare only between bonds of the same elements. Bader's charges are left out where their basins are in doubt. Löwdin's depend on the projection, and show only trends.", "added_atoms": [{"atoms": "8 H, bonded to 2 Ru", "height_over_those_Å": 1.2, "Bader_charge_e": -0.25, "Löwdin_charge_e": -0.18, "H–Ru": {"length_Å": 1.803, "ICOHP_eV": -2.12, "ICOBI": 0.33}}], "lowest_and_highest_added_atom_over_the_starting_top_Å": [1.26, 1.27], "mean_distance_to_the_nearest_like_added_atom_Å": {"H": 2.7}, "the_surface's_atoms": [{"atoms": "8 Ru, bonded to 2 H of the added atoms", "rise_Å": 0.07, "Bader_charge_e": [-0.04, 0.16], "change_of_Löwdin_charge_e": 0.12, "size_of_the_Hirshfeld_moment_μB": [0.75, 0.38], "back_bonds_an_atom": {"before": 8.0, "kept": 8.0}, "kept_back_bonds": {"to": "Ru", "length_Å": [2.627, 2.657], "ICOHP_eV": [-1.64, -1.48], "ICOBI": [0.386, 0.324]}}], "broken_back_bonds_in_the_cell": 0, "the_cell's_net_and_summed_absolute_moments_μB": {"before": [-0.0, 13.8], "after": [-1.68, 11.8], "note": "6.8 of that last sum lies on the held atoms at the slab's back, and not in the modified layer."}}, "levels_eV": {"work_function_before_and_after": {"r²SCAN+rVV10": [4.86, 5.65], "RPBE": [4.57, 5.4], "rev-vdW-DF2": [5.01, 5.73]}, "its_change": {"r²SCAN+rVV10": 0.79, "RPBE": 0.84, "rev-vdW-DF2": 0.72}}, "other_structures": {"others_that_r²SCAN+rVV10_relaxed_to_within_0.01_to_0.2_eV_a_cell": 1, "some_with_other_sites_or_bonds (which needn't be the next lowest)": [{"r²SCAN+rVV10_energy_above_this_one_eV_a_cell": 1.03, "added_atoms": "7 H bonded to 2 Ru; 1 H bonded to 6 Ru, with at least one of those over 0.6 Å above it. Broken bonds of the surface's own: 0."}]}, "structure": {"about": "Relaxed in r²SCAN+rVV10, in Cartesian Å, and without its 32 deepest atoms.", "cell": [[10.788, 0.0, 0.0], [0.0, 8.504, 0.0], [0.0, 0.0, 27.0]], "added": ["H 4.05 7.45 10.91", "H 4.05 3.24 10.91", "H 1.35 7.43 10.91", "H 6.74 7.44 10.90", "H 6.74 3.18 10.90", "H 9.44 3.19 10.90", "H 1.35 3.17 10.90", "H 9.44 7.44 10.90"], "others": ["Ru 5.39 7.44 9.71", "Ru 5.39 3.19 9.71", "Ru 2.70 7.44 9.71", "Ru 0.00 7.44 9.71", "Ru 2.70 3.19 9.71", "Ru 0.00 3.19 9.71", "Ru 8.09 3.18 9.71", "Ru 8.09 7.44 9.71", "Ru 1.35 5.32 8.95", "Ru 4.04 1.06 8.95", "Ru 9.44 5.31 8.95", "Ru 1.35 1.06 8.95", "Ru 4.04 5.32 8.95", "Ru 9.44 1.06 8.95", "Ru 6.74 5.31 8.95", "Ru 6.74 1.06 8.95", "Ru 1.35 7.44 7.40", "Ru 1.35 3.19 7.40", "Ru 4.05 3.19 7.40", "Ru 6.74 7.44 7.40", "Ru 9.44 7.44 7.40", "Ru 9.44 3.19 7.40", "Ru 4.05 7.44 7.40", "Ru 6.74 3.19 7.40", "Ru 0.00 5.31 6.66", "Ru 5.39 5.32 6.66", "Ru 5.39 1.06 6.66", "Ru 2.70 5.32 6.66", "Ru 8.09 5.31 6.66", "Ru 10.79 1.06 6.66", "Ru 2.70 1.06 6.66", "Ru 8.09 1.06 6.66"]}, "notes_on_the_results": {"doubts": ["It's magnetic in r²SCAN+rVV10 (11.8 μB over all atoms) but hardly or not at all in RPBE, so that may be r²SCAN's known excess of magnetism.", "In r²SCAN+rVV10 the program warned of: unconfirmed state.", "In RPBE the program warned of: unconfirmed state.", "In rev-vdW-DF2 the program warned of: unconfirmed state.", "Of the starting surface: It's magnetic in r²SCAN+rVV10 (13.8 μB over all atoms) but hardly or not at all in RPBE, so that may be r²SCAN's known excess of magnetism."]}, "run_times": ["r²SCAN+rVV10 relaxation of the starting surface in our DFT code, with other functionals' single points (64 atoms): 5,924 s on 16 vCPUs (AMD EPYC).", "r²SCAN+rVV10 relaxations of a gas in our DFT code, with other functionals' single points, 3 runs (1 to 2 atoms): 29 to 407 s each on 8 vCPUs (AMD EPYC).", "relaxations with the treatment undone, on the learned potential PET-MAD-S (1.6): 24 s on 32 vCPUs (Intel Xeon).", "r²SCAN+rVV10 relaxations of the surfaces that products leave behind, in our DFT code, with other functionals' single points, 2 runs (63 to 71 atoms): 2,002 to 2,817 s each on 32 vCPUs (AMD EPYC, Intel Xeon).", "basin hopping on the learned potentials PET-MAD-XS and PET-MAD-S (1.6), 2 runs (72 atoms): 727 to 801 s each on 16 vCPUs (AMD EPYC).", "r²SCAN+rVV10 relaxations of a coverage's candidates in our DFT code, with other functionals' single points (72 atoms): 18,214 s on 32 vCPUs (Intel Xeon).", "relaxations with a learned potential, and not DFT (72 atoms): 1 s on one shared H100."]}